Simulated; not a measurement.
{"formula": "Y4Pd3Al16", "space_group": "P4/mmm", "property": "Bader charges", "method": {"name": "r²SCAN, with Bader's analysis of the density", "program": "our DFT code", "known_error": "In our tests on over 100 crystals, our DFT code's and VASP's mean charges of an element differed by 0.01 e in the median, and by about 0.3 e at most, in perchlorates, where our DFT code's match a calculation with all the electrons."}, "notes": ["Sites are numbered by element in the order of the structure's list, and are given only where an element's atoms differ by 0.05 e or more.", "A Bader charge is not an oxidation state: in a salt it's usually smaller, and in an alloy it also counts how the atoms share the space.", "Our own script averages the atoms' charges, and gives any maximum of the density on a bond between two like atoms of a non-metal or metalloid to those atoms.", "Electrons between the atoms, as in an electride, count as an atom's unless the density has a maximum there."], "values": {"mean_charges_e": {"Y": 1.39, "Pd": -3.38, "Al": 0.29}, "charges_of_unlike_sites_e": {"Pd1": -3.0, "Pd2": -3.58, "Al1": -0.07, "Al2": -0.28, "Al3": -0.05, "Al4": 0.69}, "mean_basin_volumes_Å3": {"Y": 15.8, "Pd": 33.1, "Al": 16.2}}, "structure": {"cell": {"a": 6.153, "c": 11.162}, "sites": [["Y", "4i", 0, 0.5, 0.1887], ["Pd", "1a", 0, 0, 0], ["Pd", "2e", 0, 0.5, 0.5], ["Al", "2g", 0, 0, 0.227], ["Al", "2h", 0.5, 0.5, 0.197], ["Al", "4j", 0.2865, 0.2865, 0], ["Al", "8r", 0.2549, 0.2549, 0.3771]], "relaxed_in": "r²SCAN", "starting_structure": "a calculated one from the Alexandria database"}, "ground_state": {"method": "r²SCAN", "program": "our DFT code", "energy_above_hull_meV_per_atom": 23, "magnetic_order": "none"}, "run_times": {"this_property": ["Our DFT code, r²SCAN single point with Bader charges (23 atoms, 192 k-points): 18 s on 16 vCPUs (AMD EPYC)."]}}